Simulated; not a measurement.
{"material": "amorphous Al₇₁Na₂₉ oxide", "family": "silicate glasses and oxynitrides", "design": {"base": "Al", "second": "Na", "second_percent": 29, "third": null, "third_percent": 0, "fourth": null, "fourth_percent": 0, "nitrogen": 0}, "nominal_atomic_percent": {"Al": 32.13, "Na": 13.12, "O": 54.75}, "method": "One cell of this glass, which learned potentials quenched from the melt and DFT then relaxed. One cell's values scatter about the glass's. Springs kept the hot anions from pairing. So fast a quench leaves more disorder than a real glass has, and the composition may really crystallise or unmix. VASP then calculated the cells in r²SCAN+rVV10 at one k-point, without spin. A cell counts as relaxed if no force is over 0.15 eV/Å. A learned potential proposes how the ions follow a strain or a field, and directions in which it slides are pinned. That can leave one cell's modulus a fifth too high. The moduli are Voigt's averages, an upper bound. Neighbours are counted within 1.32 times the cation's usual distance to its three nearest anions, and their means are over the cations. The mean bond length averages each kind of bond's median. The formation energy is from the elements' crystals and molecules, whose runs had their own cutoff and k-meshes, with no correction. The electrons' responses are plain r²SCAN's. The spectrum is of independent electrons on a finer mesh, with the empty bands raised by HSE06's shift. Tauc's line is fitted where α is 30,000 to 200,000 per cm, and no gap is given where it ends well below the cells' lowest transitions. The index is at 633 nm, from ε∞ in a finite field, with that spectrum's dispersion.", "check_against_measurements": {"summary": "Against measurements on dense films and bulk glasses of oxides and oxynitrides, this method's mean error, and its root-mean-square error in a change, were: density 1% low and 5% (45 cases); Young's modulus 18% low and 21% (29 cases); index 1% high and 3% (34 cases); dielectric constant κ 3% low and 37% (76 cases); Tauc gap 13% low and 23% (31 cases, and 1 with no value). Over amorphous materials of all sorts, they were 1% high and 2% for 50 bond lengths, and 1% high and 13% for 53 coordination numbers. No formation energy or thermal conductivity was compared.", "properties": {"density": {"bar": "met", "least_change_taken_as_resolved": "12%"}, "Young's modulus": {"bar": "missed, with an error in a change of 21% (23% among films), against a bar of 11% and 64% for predicting no change", "least_change_taken_as_resolved": "26%"}, "refractive index": {"bar": "missed, with an error in a change of 4.1% among films, against a bar of 3.5% and 19% for predicting no change", "least_change_taken_as_resolved": "7%"}, "dielectric constant κ": {"bar": "missed, with an error in a change of 37% (45% among films), against a bar of 15% and 90% for predicting no change", "least_change_taken_as_resolved": "45%"}, "Tauc gap": {"bar": "missed, with an error in a change of 23%, against a bar of 9% and 39% for predicting no change", "least_change_taken_as_resolved": "26%"}, "mean bond length": {"bar": "missed, with an error in a change of 2.7% among films, against a bar of 2% and 22% for predicting no change", "least_change_taken_as_resolved": "4%"}, "mean coordination number": {"bar": "missed, with an error in a change of 13% (15% among films), against a bar of 10% and 69% for predicting no change", "least_change_taken_as_resolved": "17%"}}}, "atoms_in_the_cell": {"Al": 31, "Na": 13, "O": 53}, "density_g_per_cm3": 2.706, "youngs_modulus_gpa": 100.442, "mean_coordination": 4.432, "mean_bond_length_angstrom": 1.973, "formation_energy_ev_per_atom": -2.978, "static_dielectric_constant": 6.914, "refractive_index": 1.582, "tauc_gap_ev": 5.108, "bulk_modulus_gpa": 74.269, "shear_modulus_gpa": 39.402, "electronic_dielectric_constant": 2.463, "hse06_gap_between_levels_at_gamma_ev": 5.232, "failures": [], "structure_from_the_learned_potential": {"cubic_cell_side_angstrom": 10.697, "positions_angstrom": {"Al": [[2.053, 3.992, 4.801], [2.184, 9.891, 9.01], [8.72, 4.691, 5.393], [6.277, 2.416, 9.059], [1.268, 4.448, 10.044], [0.128, 4.037, 7.019], [8.683, 8.349, 1.071], [3.274, 7.089, 0.076], [7.448, 3.128, 6.874], [5.967, 5.881, 5.858], [9.486, 2.851, 9.605], [1.333, 1.55, 0.312], [7.422, 10.57, 10.504], [1.178, 7.778, 2.189], [7.372, 6.865, 3.432], [3.763, 1.422, 3.908], [6.266, 3.616, 3.838], [9.986, 10.435, 9.665], [9.662, 8.731, 4.032], [7.256, 8.882, 5.581], [1.5, 7.07, 8.713], [10.073, 6.452, 0.028], [6.177, 0.921, 5.139], [3.124, 6.984, 6.057], [7.19, 2.761, 0.965], [3.149, 10.085, 1.322], [1.141, 0.1, 3.216], [5.677, 7.846, 0.821], [0.548, 6.019, 4.698], [7.074, 0.016, 7.833], [3.232, 10.115, 5.779]], "Na": [[4.606, 5.003, 8.712], [1.835, 4.309, 2.069], [8.904, 6.917, 7.535], [6.675, 5.348, 0.534], [4.181, 2.527, 1.072], [6.038, 10.38, 2.475], [9.347, 0.982, 1.93], [0.363, 9.078, 6.617], [4.15, 6.638, 3.345], [4.93, 8.181, 8.259], [9.232, 1.278, 5.244], [9.452, 4.408, 2.278], [3.546, 2.14, 7.114]], "O": [[7.425, 5.136, 6.641], [7.177, 1.033, 1.095], [4.481, 0.637, 5.518], [10.564, 1.408, 9.958], [6.142, 0.629, 9.236], [4.165, 8.731, 0.975], [4.969, 6.71, 10.352], [2.434, 0.176, 10.52], [2.406, 5.743, 9.594], [6.968, 10.224, 4.494], [3.871, 0.613, 2.305], [10.513, 7.792, 1.116], [1.807, 9.422, 2.275], [2.379, 5.812, 4.91], [3.48, 8.491, 5.259], [8.381, 6.771, 0.278], [0.487, 9.653, 8.761], [5.9, 3.238, 10.518], [2.136, 3.073, 0.009], [5.423, 4.987, 4.472], [6.602, 9.204, 7.165], [7.219, 1.231, 6.561], [10.255, 10.362, 3.814], [1.738, 7.298, 7.049], [9.368, 3.251, 6.47], [8.823, 3.144, 0.478], [0.919, 1.325, 1.98], [10.55, 6.774, 9.091], [6.892, 3.842, 2.256], [8.421, 8.254, 2.861], [0.371, 7.563, 3.829], [5.566, 1.984, 3.846], [1.687, 3.502, 6.444], [6.125, 6.933, 2.218], [4.59, 6.365, 6.844], [2.245, 0.383, 4.561], [2.608, 8.241, 9.546], [7.571, 3.251, 4.96], [0.074, 3.877, 8.804], [0.21, 5.036, 0.595], [0.55, 4.436, 3.9], [9.02, 8.618, 5.656], [5.677, 3.128, 7.593], [6.911, 9.015, 0.475], [8.56, 5.68, 3.942], [2.457, 6.717, 1.618], [10.273, 5.562, 6.127], [9.192, 9.974, 0.468], [2.863, 10.353, 7.488], [3.053, 3.026, 3.799], [8.433, 10.504, 8.897], [6.615, 7.349, 4.997], [8.007, 2.742, 8.641]]}}, "structure_relaxed_by_dft": {"cubic_cell_side_angstrom": 10.677, "positions_angstrom": {"Al": [[2.072, 4.019, 4.796], [2.188, 9.856, 8.965], [8.723, 4.687, 5.401], [6.245, 2.414, 9.062], [1.298, 4.438, 10.05], [0.147, 4.047, 7.027], [8.675, 8.319, 1.07], [3.277, 7.073, 0.044], [7.438, 3.142, 6.89], [5.96, 5.888, 5.864], [9.476, 2.846, 9.596], [1.353, 1.509, 0.248], [7.416, 10.541, 10.492], [1.197, 7.767, 2.18], [7.343, 6.866, 3.433], [3.764, 1.434, 3.895], [6.278, 3.627, 3.84], [9.972, 10.392, 9.636], [9.642, 8.734, 4.016], [7.237, 8.883, 5.573], [1.498, 7.049, 8.667], [10.075, 6.419, 0.042], [6.176, 0.958, 5.127], [3.127, 7.001, 6.023], [7.187, 2.741, 0.986], [3.17, 10.075, 1.304], [1.152, 0.116, 3.184], [5.676, 7.823, 0.81], [0.543, 6.028, 4.704], [7.054, 0.017, 7.827], [3.235, 10.121, 5.75]], "Na": [[4.578, 4.996, 8.678], [1.422, 3.675, 2.124], [8.909, 6.939, 7.511], [6.645, 5.325, 0.514], [4.166, 2.688, 1.219], [6.028, 10.35, 2.469], [9.344, 0.979, 1.92], [0.387, 9.096, 6.566], [4.102, 6.472, 3.273], [4.924, 8.172, 8.275], [9.204, 1.294, 5.239], [9.31, 4.521, 2.23], [3.506, 2.125, 7.132]], "O": [[7.412, 5.134, 6.649], [7.179, 1.013, 1.112], [4.476, 0.671, 5.499], [10.552, 1.39, 9.909], [6.133, 0.625, 9.237], [4.195, 8.749, 0.922], [4.973, 6.687, 10.315], [2.436, 0.144, 10.476], [2.412, 5.728, 9.55], [6.952, 10.23, 4.489], [3.866, 0.637, 2.289], [10.499, 7.772, 1.122], [1.809, 9.425, 2.243], [2.379, 5.826, 4.883], [3.483, 8.504, 5.226], [8.38, 6.711, 0.318], [0.491, 9.624, 8.715], [5.887, 3.22, 10.535], [2.155, 3.035, 10.663], [5.418, 4.976, 4.488], [6.582, 9.187, 7.159], [7.198, 1.244, 6.569], [10.245, 10.362, 3.785], [1.729, 7.302, 7.003], [9.363, 3.258, 6.486], [8.831, 3.103, 0.504], [0.933, 1.351, 1.939], [10.538, 6.751, 9.084], [6.906, 3.853, 2.26], [8.396, 8.246, 2.857], [0.373, 7.564, 3.82], [5.558, 2.01, 3.824], [1.715, 3.535, 6.448], [6.098, 6.911, 2.218], [4.577, 6.381, 6.836], [2.247, 0.396, 4.534], [2.626, 8.214, 9.48], [7.567, 3.24, 4.971], [0.09, 3.865, 8.81], [0.225, 4.999, 0.621], [0.513, 4.42, 3.956], [9.004, 8.626, 5.642], [5.653, 3.133, 7.594], [6.932, 8.968, 0.458], [8.527, 5.687, 3.963], [2.478, 6.747, 1.583], [10.255, 5.574, 6.142], [9.193, 9.944, 0.47], [2.86, 10.359, 7.454], [3.021, 3.022, 3.765], [8.416, 10.476, 8.882], [6.6, 7.348, 4.998], [7.982, 2.753, 8.65]]}}, "run_times": ["melt and quench on the learned potential PET-MAD-S 1.6 (with VASP's single points, to correct its pressure), 6 runs (97 to 102 atoms): 6,674 to 14,205 s each on 4 vCPUs (AMD EPYC).", "r²SCAN+rVV10 relaxation in VASP, 6 runs (97 to 102 atoms): 423 to 806 s each on 16 vCPUs (AMD EPYC).", "r²SCAN response to a field in VASP, 4 runs (97 to 102 atoms): 580 to 1,418 s each on 16 vCPUs (AMD EPYC, Intel Xeon).", "r²SCAN+rVV10 force constants in VASP, 4 runs (97 to 102 atoms): 697 to 1,181 s each on 16 vCPUs (AMD EPYC, Intel Xeon).", "r²SCAN+rVV10 elastic constants in VASP, 6 runs (97 to 102 atoms): 1,290 to 1,958 s each on 16 vCPUs (AMD EPYC, Intel Xeon).", "HSE06 levels in VASP, 4 runs (97 to 102 atoms): 115 to 152 s each on 16 vCPUs (AMD EPYC, Intel Xeon).", "r²SCAN optical spectrum in VASP, 4 runs (97 to 102 atoms): 478 to 687 s each on 16 vCPUs (AMD EPYC)."]}